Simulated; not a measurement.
{"fragment": "Ir(MeCp)", "formula": "IrC6H7", "covered_by": "O*, 8 in the cell, or 5.0 a nm²", "abbreviations": {"MeCp": "methylcyclopentadienyl, C6H7"}, "face": "Ir(111)", "about": "Part of a network of reactions for the thermal atomic layer deposition of Ir on itself. The slab was cut from the crystal at rev-vdW-DF2's lattice (a = 3.859 Å), and is 11.1 Å thick, with its lowest 67% of atoms held. In rev-vdW-DF2's tests of this slab with Cl, CO and an adatom, a finer k-mesh than the energies' moved an energy of adsorption by up to 0.02 eV (1.0%), a wider cell (where the site was the same) by 0.05 eV (2.3%), and more held layers by 0.06 eV (2.9%), where the percentages are of those energies' mean size.", "method": "Plane-wave PAW DFT in our DFT code. rev-vdW-DF2 made the structures and vibrations, from starts that learned potentials proposed, and r²SCAN+rVV10, optB88-vdW and RPBE are single points on those structures. optB88-vdW is close kin to rev-vdW-DF2, so their agreement shows little. RPBE has no dispersion, so it binds large fragments too weakly, to the slab and to each other. A star marks what is adsorbed. Energies are electronic, with no zero-point energy unless they say so. PET-MAD ran with D3 dispersion. The slab is Ir150, with its lowest 100 atoms held, in a cell of 1.61 nm² by 30 Å, with a dipole correction. Its k-mesh is 2×2 shifted for structures and 3×3 shifted for energies, which are extrapolated from a Gaussian smearing of 0.2 eV. Each energy had a search for lower electronic states. rev-vdW-DF2's also tested for a magnet, and the other methods have spin only where it found one. In a bond or a structure the slab's atoms are marked (s) and the layer's (l), and z is from the slab's highest atom under the layer alone. Atoms count as bonded within 1.22 times the sum of their covalent radii plus 0.1 Å, and hollows of different stacking aren't told apart. Wavenumbers are with the slab held still, so by the reduced mass the stretch of a bond to one of its atoms is too low, by up to about half where that atom is much the lighter. The layer is held still too, so the stretch of a heavy atom's bond to one of its light atoms can be several times too low. The layer's copies are spectators, and whatever the equation names is added to them. Every structure has that same count, which stay whole on the slab but are arranged anew, and its energy is taken against the layer alone, as its own search arranged it, which needn't be the lowest way. What is added can squeeze the spectators into the rest of a small cell, which can cost more than on a wide face at this coverage. Only a metal atom that is added, bare or in a complex, may bond to spectators, and not if one of its ligands is their like. Any other bond to one counts as another species, and so as another step. Whether such a layer would form, or last at a process's temperature, isn't tested here.", "the_layer_alone_in_rev-vdW-DF2": {"copies_by_their_bonds": {"O to 3 Ir": 8}}, "known_errors": ["Against 9 binding energies of H, O and small molecules on Ru, Rh and Ir, derived from measurements, the mean absolute error was 0.33 eV (29% of the mean size) in rev-vdW-DF2, 0.49 (43%) in r²SCAN+rVV10, 0.33 (29%) in optB88-vdW and 0.29 (25%) in RPBE. In rev-vdW-DF2, all of them were too strong. RPBE's error is mostly that of NH₃ and two alkanes, which it binds too weakly or not at all. In rev-vdW-DF2, 7 differences between them of over 0.2 eV (0.61 on average) were 25% off, and 100% had the right sign. So rev-vdW-DF2 missed our pass mark (0.2 eV and 25%, with differences under 50% off and 85% right in sign). Trends between faces are barely tested. No measured case had a halogen, a precursor or a large ligand, or was on Mo or a compound.", "In all 26 whole reactions that were checked against tabulated enthalpies (of metal halides, carbonyls and RuO₄), all four methods put the way from the gaseous precursor to the film too far uphill, by a mean 1.6 to 1.9 eV a molecule (47% to 57% of the mean size). Their spread doesn't show this error, and how it's shared among the steps is unknown.", "That check is of clean faces. Among spectators only two values were checked, water's binding among O on Ru and CO's barrier to burning among O on Rh (with 0.44 of a layer, against the measured 0.5), and the mean absolute error was 0.18 eV (20% of the mean size) in rev-vdW-DF2, 0.33 (37%) in r²SCAN+rVV10, 0.18 (21%) in optB88-vdW and 0.27 (30%) in RPBE. These are too few for a pass.", "A lower arrangement may exist. A fragment that is no step's reactant has seldom had such a start.", "Of 161 random states and tops on covered faces, a search twice as long from another seed found one lower by over 0.1 eV for 29 (18%), by 1.12 eV at most, and only a higher one for 25. It found one for 1 of the 2 that had none.", "In 14 random cases with no spin in the narrower cells, VASP's r²SCAN+rVV10 gave the saddles' heights over their two ends within 0.008 eV of this program's on average (1.0% of their mean size), and 0.04 eV at worst."], "search": "The learned potential PET-MAD relaxed 73 starts, and then 32 changes to the lowest. Another learned potential relaxed the lowest again. DFT relaxed 4 of the proposed structures.", "reaction": "Ir(solid) + 6 CH4(g) → Ir(MeCp)* + 8.5 H2(g)", "its_energy_eV": {"covered": {"rev-vdW-DF2": 5.34, "r²SCAN+rVV10": 5.89, "optB88-vdW": 5.27, "RPBE": 6.87, "range": "1.60 eV, 27% of their mean size (0.62 eV without RPBE)", "signs": "agree"}, "clean": {"rev-vdW-DF2": 5.25, "r²SCAN+rVV10": 5.79, "optB88-vdW": 5.2, "RPBE": 6.71}}, "rise_from_the_clean_face_eV": {"rev-vdW-DF2": 0.1, "r²SCAN+rVV10": 0.1, "optB88-vdW": 0.07, "RPBE": 0.16, "range": "0.09 eV, 84% of their mean size (0.03 eV without RPBE)", "signs": "agree"}, "in_rev-vdW-DF2": {"bonded": "Ir to 3 Ir", "bonded_on_the_clean_face": "Ir to 3 Ir", "bonds_to_the_slab_Å": {"Ir1–Ir(s)": [2.55, 2.55, 2.56]}, "own_bonds_Å": {"Ir1–C6": 2.23, "C2–C6": 1.49, "Ir1–C7": 2.22, "C6–C7": 1.44, "Ir1–C9": 2.2, "C7–C9": 1.44, "Ir1–C11": 2.2, "C9–C11": 1.44, "Ir1–C13": 2.22, "C6–C13": 1.44, "C11–C13": 1.44}, "bader_charge_e": 0.44, "bader_charges_e": {"Ir1": 0.28, "C2": 0.04, "C6": -0.05, "C7": -0.08, "C9": -0.08, "C11": -0.07, "C13": -0.09}, "work_function_eV": {"the_layer_alone": 6.11, "with_it": 5.04}, "wavenumbers_cm-1": "36 45 48 58 60 128 184 189 303 324 358 363 550 564 608 804 823 827 858 890 899 962 1012 1013 1025 1041 1217 1217 1315 1345 1369 1372 1430 1434 1452 2938 3003 3034 3133 3136 3145 3154", "to_the_nearest_spectators_Å": ["H4–O(l) 2.68", "H3–O(l) 3.03", "H14–O(l) 3.04"], "structure_Å": "Ir1 0.00 0.00 1.88; C2 2.42 -1.36 3.72; H3 3.21 -0.80 3.21; H4 2.32 -2.34 3.23; H5 2.73 -1.53 4.76; C6 1.12 -0.62 3.70; C7 -0.19 -1.21 3.73; H8 -0.41 -2.27 3.70; C9 -1.17 -0.15 3.74; H10 -2.25 -0.27 3.73; C11 -0.45 1.10 3.73; H12 -0.90 2.09 3.71; C13 0.95 0.81 3.71; H14 1.76 1.54 3.66; Ir(s) -1.36 -0.85 -0.10; Ir(s) 1.43 -0.79 -0.10; Ir(s) -0.03 1.61 -0.10; O(l) 1.36 -3.87 1.25; O(l) 5.37 -1.62 1.25; O(l) 2.74 3.12 1.25"}, "notes": ["Some of the clean face's values are from a cell of another width."], "run_times": ["a search for a fragment's layers with the learned potential PET-MAD (179 atoms): 2,130 s on 16 vCPUs (AMD EPYC).", "anneals by molecular dynamics, and relaxations with a learned potential, and not DFT (158 atoms): 141 s on one shared H100.", "relaxations with a learned potential, and not DFT, 2 runs (158 to 172 atoms): 1 to 2 s each on one shared H100.", "rev-vdW-DF2 relaxation of a slab in our DFT code, 8 runs (158 to 172 atoms): 162 to 6,428 s each on 16 vCPUs (AMD EPYC, Intel Xeon).", "a run of our DFT code that needed more memory, 4 runs (158 to 172 atoms): 214 to 949 s each on 16 vCPUs (AMD EPYC, Intel Xeon).", "rev-vdW-DF2 single point on a slab in our DFT code, with a search for lower electronic states, 4 runs (158 to 172 atoms): 683 to 1,683 s each on 32 vCPUs (AMD EPYC, Intel Xeon).", "a search for a fragment's poses with the learned potential PET-MAD (164 atoms): 1,013 s on 16 vCPUs (AMD EPYC).", "a search for a fragment's poses among spectators with the learned potential PET-MAD (172 atoms): 801 s on 16 vCPUs (Intel Xeon).", "r²SCAN+rVV10 single point on a slab in our DFT code, with a search for lower electronic states, 2 runs (158 to 172 atoms): 910 to 984 s each on 16 vCPUs (AMD EPYC).", "optB88-vdW single point on a slab in our DFT code, with a search for lower electronic states, 2 runs (158 to 172 atoms): 289 to 325 s each on 16 vCPUs (AMD EPYC).", "RPBE single point on a slab in our DFT code, with a search for lower electronic states, 2 runs (158 to 172 atoms): 229 to 276 s each on 16 vCPUs (AMD EPYC).", "rev-vdW-DF2 single point on a slab in our DFT code, with a search for lower electronic states (158 atoms): 134 s on 16 vCPUs (AMD EPYC).", "rev-vdW-DF2 force constants of an adsorbate by finite differences in our DFT code, 3 runs (172 atoms): 2,393 to 3,420 s each on 16 vCPUs (Intel Xeon)."]}